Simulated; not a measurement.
{"formula": "AgCrGeS3", "space_group": "Cmcm", "property": "magnetic ordering temperature, exchange couplings and magnons", "method": {"name": "r²SCAN fit to collinear orders' energies, with a classical Monte Carlo", "program": "The DFT code and UppASD 6.0.2", "known_error": "On insulators in our tests, it came within a quarter of the measured ordering temperature for 8 of 17, and was mostly too high."}, "notes": ["The couplings are from the energies of collinear orders, with the relaxed crystal held. 12 runs were made, in cells of up to 24 atoms. The k-meshes have 40 to 80 points.", "The Curie–Weiss temperature is much rougher than an ordering temperature, and can have the wrong sign where couplings compete.", "With the same couplings, quantum spins S would have mean-field and Curie–Weiss temperatures (S + 1)/S times as large as these classical ones.", "For Cr, Mn, Fe and Ni, r²SCAN's couplings are about 1.2 to 2.2 times too strong (judging by Alaei et al., arXiv:2504.15764). Classical spins order too low, which partly hides that in the temperature.", "The remaining notes are on the crystal's structure and ground state.", "r²SCAN can choose the wrong magnetic order, or give one to a crystal that really has none."], "caution": "Some of these results are doubtful; see the notes after them.", "structure": {"cell": {"a": 3.492, "b": 14.06, "c": 9.545}, "sites": [["Ag", "4c", 0, 0.3126, 0.25], ["Cr", "4a", 0, 0, 0], ["Ge", "4c", 0, 0.6582, 0.25], ["S", "4c", 0, 0.0411, 0.25], ["S", "8f", 0, 0.3838, 0.0173]], "relaxed_in": "r²SCAN", "starting_structure": "a calculated one from the Open Quantum Materials Database"}, "values": {"neel_temperature_K": null}, "ground_state": {"method": "r²SCAN", "program": "dft", "energy_above_hull_meV_per_atom": 70, "magnetic_order": "antiferromagnetic"}, "notes_on_the_results": {"notes": ["The fit is too poor for any of the figures below to be given as a value. Such a misfit comes from couplings of more than two spins, from orbitals that are filled differently in different orders, or from longer couplings than could be fitted.", "They are fitted to E = −Σ J e·e over pairs of unit vectors, so a positive J favours parallel spins. There are 4 couplings, out to 7.2 Å, which take in those of longer bonds. Of the couplings, 2 are too small to tell from none, and taken as none. The fit has no separate term for one bond within that reach, at 6.98 Å, so its coupling is either missing or taken in by others. The model lacks a coupling between spins two steps apart along a row of neighbours, at 7.0 Å, which no order in a merely doubled cell can show. The fit misses the energies by 2.4 meV per spin, where those energies span 27 meV per spin. The spins are Cr 3.0 μB, by the orders' net moments.", "The chief couplings in meV, each with the first atom's number of such neighbours and how their spins lie: Cr–Cr +9.6 (2 at 3.49 Å, parallel), −3.4 (2 at 4.77 Å, opposed).", "All of one atom's couplings add up to: Cr +25.9 meV. In such a sum each counts as positive where it favours this order. In the model, parallel spins lie 6.8 meV per spin above this order, with the structure held.", "In the model this order is stable against every small turn, so no spiral, canting or other order lies lower.", "In a classical Monte Carlo (UppASD) it orders at 37 K, against 100 K in mean field. In one direction its order has next to no stiffness, since its layers or chains are hardly coupled or since couplings cancel, and a lone layer or chain of such spins never quite orders. So the Monte Carlo's figure is only an estimate: the temperature at which the order spreads across the finite sample that was simulated, or across one of its layers. Whether and where the real crystal orders would depend on its anisotropy and on quantum fluctuations, which are left out. The Curie–Weiss temperature is +48 K for these classical spins.", "Magnons, by UppASD's linear spin-wave theory without anisotropy: their band is 30 meV wide, and long waves travel at 4.0 km/s in the fastest direction. The long waves' speed in the slowest direction couldn't be settled.", "The remaining notes are on the crystal's structure and ground state.", "In rougher runs, whose k-points may differ, another magnetic order lies only 2.2 meV per Cr above the one that is given, and has a gap in r²SCAN that is about 0.4 eV narrower.", "Without a U, the gap in r²SCAN of a compound with moments on an open d shell can be several times too narrow."]}, "run_times": {"this_property": ["r²SCAN single point, 2 runs (12 atoms, 80 k-points, spin-polarised): 20 to 22 s each on 4 vCPUs (AMD EPYC).", "r²SCAN single point, 10 runs (24 atoms, spin-polarised): from 11 s (42 k-points) to 22 s (40 k-points) on 16 vCPUs (AMD EPYC), summing to 2.5 min.", "UppASD, classical Heisenberg Monte Carlo temperature scan with the model's ground state and spin waves (2 spins and 4 couplings per cell, supercells of some thousands of spins): 24 s on 16 vCPUs (AMD EPYC).", "Together these used 50 vCPU-minutes."]}}